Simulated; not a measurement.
{"formula": "Sr2Pd3Sn", "space_group": "R-3m", "property": "relaxed structure and formation energy", "method": {"name": "r²SCAN", "program": "dft", "known_error": "On alloys and other crystals with few anions or none in our tests, it missed measured formation enthalpies by 0.05 eV per atom and volumes by 1.5% on average. Its competing phases and elements may have used one too. Put on one zero, their energies agreed within 0.13 meV per atom in nine of ten, but about one magnetic run in fifty ended in another state."}, "notes": ["A learned potential took the relaxation's first steps, and DFT finished it. No distortion of lower symmetry was looked for, except any that an order of spins or orbitals brings, so the crystal may be unstable against one.", "The values with spin–orbit coupling rest on a further run, with no atom moved. All the others leave it out.", "The hull is built from a list of measured and predicted phases of these elements, in the same method. Most of those were relaxed by a learned potential and then loosely by DFT, which in a few left the potential's cell as it was.", "In our tests the cohesive energies of 22 transition metals missed by 0.4 eV per atom on average, and a compound carries its elements' errors in proportion.", "The states at the Fermi level are averaged over about 0.1 eV.", "Our list of phases has no other structure of this formula, so none was compared.", "r²SCAN puts grey tin, the reference for Sn, about 0.1 eV per atom too far below white tin, the metal (against the real difference in Mehl et al., arXiv:2010.07168). So a metal's formation energy can be about 0.1 eV too high for each Sn atom, as our fit to measured intermetallics also finds, with a wide scatter. That changes its energy above the hull only where elemental Sn is a competing phase."], "structure": {"cell": {"a": 5.904, "c": 13.121}, "sites": [["Sr", "6c", 0, 0, 0.3727], ["Pd", "9d", 0.5, 0, 0.5], ["Sn", "3a", 0, 0, 0]], "relaxed_in": "r²SCAN", "before_relaxation": {"source": "a calculated one from the Alexandria database", "space_group": "R-3m", "cell": {"a": 5.917, "c": 13.343}, "sites": [["Sr", "6c", 0, 0, 0.3737], ["Pd", "9d", 0.5, 0, 0.5], ["Sn", "3a", 0, 0, 0]]}}, "values": {"formation_energy_eV_per_atom": -0.725, "energy_above_hull_meV_per_atom": 16, "cohesive_energy_eV_per_atom": 3.92, "band_gap_eV": 0.0, "states_at_fermi_level_per_eV_per_atom": 0.4, "unenhanced_sommerfeld_coefficient_mJ_per_K2_per_mol_of_atoms": 0.93, "density_g_per_cm3": 7.71, "volume_Å3_per_atom": 22.0, "magnetic_order": "none", "formation_energy_with_spin_orbit_eV_per_atom": -0.721, "band_gap_with_spin_orbit_eV": 0.0, "states_at_fermi_level_with_spin_orbit_per_eV_per_atom": 0.4, "dimensions_of_bonding": 3, "is_polar": false, "nearest_neighbours_Å": {"Pd–Sn": 2.77, "Sr–Pd": 3.2}, "neighbours": {"Sr": "9 Pd (3 at 3.20 and 6 at 3.39 Å), 4 Sr (1 at 3.34 and 3 at 3.56 Å) and 3 Sn at 3.45 Å", "Pd": "2 Sn at 2.77 Å, 4 Pd at 2.95 Å and 6 Sr (2 at 3.20 and 4 at 3.39 Å)", "Sn": "6 Pd at 2.77 Å and 6 Sr at 3.45 Å [icosahedron]"}, "lowest_mixture_of_other_formulas": [{"formula": "Sr2Pd2Sn", "space_group": "Fdd2", "share_of_atoms": 0.417, "formation_energy_eV_per_atom": -0.787, "structure_is_from": "our own calculations"}, {"formula": "SrPd2Sn", "space_group": "Pnma", "share_of_atoms": 0.333, "formation_energy_eV_per_atom": -0.744, "structure_is_from": "Alexandria"}, {"formula": "SrPd2", "space_group": "Fd-3m", "share_of_atoms": 0.25, "formation_energy_eV_per_atom": -0.661, "structure_is_from": "the Materials Project"}], "energy_above_that_mixture_meV_per_atom": 16}, "notes_on_the_results": {"notes": ["The formation energy is relative to fcc Sr (ferromagnetic in r²SCAN, unlike the real metal; the moments lower it by about 8 meV per atom), fcc Pd (ferromagnetic in r²SCAN, unlike the real metal; the moments lower it by about 10 meV per atom) and grey Sn.", "The relaxed crystal is itself among the listed phases, one from Alexandria.", "No lower state came from starting with parallel spins."]}, "run_times": {"relaxation_and_ground_state": ["The learned potential PET-MAD, first guess at the structure, which DFT may not use (6 atoms): 15 s on 4 vCPUs (Intel Xeon).", "r²SCAN single point, 5 runs (6 atoms): from 9 s (7×7×7 k-mesh, light settings) to 15 s (9×9×9 k-mesh) on 4 vCPUs (AMD EPYC), summing to 59 s.", "r²SCAN relaxation (6 atoms, 7×7×7 k-mesh, 4 steps): 18 s on 4 vCPUs (AMD EPYC).", "r²SCAN single point with band energies (6 atoms, 7×7×7 k-mesh, bands at 189 k-points): 26 s on 4 vCPUs (AMD EPYC).", "r²SCAN single point with density of states (6 atoms, 175 k-points, 1,400-point k-mesh for the density of states): 19 s on 4 vCPUs (AMD EPYC).", "r²SCAN+SOC single point with density of states (6 atoms, 175 k-points, 1,400-point k-mesh for the density of states): 18 s on 16 vCPUs (AMD EPYC).", "Together these used 14 vCPU-minutes."]}}